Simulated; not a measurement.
{"series": "the dangling bonds of one stack, in a stack of SiO₂ on 3C-SiC(001)", "what_changes": "its site", "about": "These values are gathered from the members' own records, and the series may have further members that aren't given here. A pair of members is compared in the methods that have both. The methods disagree on it if two put it in opposite orders, each by more than any stated margin, and it's otherwise too close to tell if one is within that margin. Signs are counted likewise. A percentage is null where the mean size is within the margin. Agreement between methods doesn't show that they're right.", "quantities": [{"quantity": "the level 0/−1, in eV over the valence edge of 3C-SiC", "methods_and_checks": ["Plane-wave PAW DFT, with waves that fade out about a cutoff of 510 eV and end at 561, the one k-point (¼, ¼, ¼) and 0.01 eV of Gaussian smearing. The meta-GGA r²SCAN and the screened hybrid HSE06 each relaxed all the atoms, at a fixed lattice. Each cell is a periodic stack of 200 to 350 atoms or so, and a charge's images are corrected for in a model of layered dielectrics. Each charge has the lowest form that a search found near that site with the charge kept at the defect. Where a level lies outside the stack's gap, one of its charges is only metastable, and may lie several eV over a form that gives its carrier to the bands. A layer's band edges are calculated apart, in the same functional on a k-mesh, and lined up by the potential at its inner atoms. They are the bulk material's, and lack a thin layer's confinement, though a monolayer's are those of the lone sheet. A crystal's have r²SCAN's shift from spin–orbit coupling, which nothing else has, and a glass's lie in the tails of its bands. Against 10 measured levels of dangling bonds at Si and SiC under SiO₂, HSE06 was 0.58 eV off on average (28% of the gap). That failed our check, as it did no better between like cases than predicting no change. On Si its +1/0 levels were on average 0.31 eV too low (28%), and its 0/−1 levels 0.13 eV too high (12%). On SiC those of a C adatom over a second-layer C, which may not be the measured centre, were 2.01 eV too high (62%). On the hollow site, which was tried afterwards, its +1/0 level was 0.43 eV too low (13%), and its 0/−1 level 0.92 eV too high (28%). Against 46 measured levels of main-group defects in bulk crystals, placed in the middle of such stacks' channels, HSE06 gave a value for 43, and was 0.13 eV off on average (7% of the gap). That missed our marks, but beat predicting no change between like cases. Against 24 measured levels of transition metals placed likewise, HSE06 was 0.18 eV off on average (13% of the gap). That passed our check. Against 9 measured levels in insulators, which are less surely assigned, HSE06 gave a value for 7, and was 0.54 eV off on average (8% of the insulator's calculated gap), mostly too low. That missed our marks, but beat predicting no change between like cases. Against 36 measured valence offsets at insulators, HSE06 was 0.73 eV off on average (36% of their size), mostly too low. That missed our marks, but beat predicting no change between like cases. HSE06's isotropic hyperfine couplings were a median of 22% from 9 measured ones. That missed our marks, but beat predicting no change between like cases."], "members": [{"member": "a dangling bond on O, backed by one Si, 3.6 Å into the amorphous SiO₂ from interface 1, 3C-SiC(001) under SiO₂ (at H174)", "HSE06": 1.29, "HISS": 1.78, "TASK": 1.03, "r²SCAN": 0.79}, {"member": "a dangling bond on Si, backed by two C and one O, 0.7 Å into the 3C-SiC from interface 1, 3C-SiC(001) under SiO₂ (at H170)", "HSE06": 2.89, "HISS": 3.37, "TASK": 2.85, "r²SCAN": 2.51}, {"member": "a dangling bond on Si, backed by two C and one O, 0.8 Å into the 3C-SiC from interface 1, 3C-SiC(001) under SiO₂ (at H171)", "HSE06": 2.67, "HISS": 3.14, "TASK": 2.45, "r²SCAN": 2.3}, {"member": "a dangling bond on Si, backed by two C and one O, 0.8 Å into the 3C-SiC from interface 2, 3C-SiC(001) under SiO₂ (at H172)", "HSE06": 2.94, "HISS": 3.44, "TASK": 2.77, "r²SCAN": 2.57}], "agreement": {"margin": 0.05, "HISS against HSE06": {"on_each_member's_sign": {"agree": 4, "disagree": 0}, "on_each_pair's_order": {"agree": 5, "disagree": 0, "too_close_to_tell": 1}, "mean_difference": 0.485, "mean_absolute_difference_as_percent_of_the_mean_size": 19.8, "mean_absolute_difference_in_changes_between_members_as_percent_of_their_mean_size": 1.9}, "TASK against HSE06": {"on_each_member's_sign": {"agree": 4, "disagree": 0}, "on_each_pair's_order": {"agree": 5, "disagree": 0, "too_close_to_tell": 1}, "mean_difference": -0.172, "mean_absolute_difference_as_percent_of_the_mean_size": 7.0, "mean_absolute_difference_in_changes_between_members_as_percent_of_their_mean_size": 13.7}, "r²SCAN against HSE06": {"on_each_member's_sign": {"agree": 4, "disagree": 0}, "on_each_pair's_order": {"agree": 5, "disagree": 0, "too_close_to_tell": 1}, "mean_difference": -0.405, "mean_absolute_difference_as_percent_of_the_mean_size": 16.5, "mean_absolute_difference_in_changes_between_members_as_percent_of_their_mean_size": 7.7}}}, {"quantity": "the formation energy of charge 0, in eV, from the site with its H, with atoms exchanged with their elements", "methods_and_checks": ["Plane-wave PAW DFT, with waves that fade out about a cutoff of 510 eV and end at 561, the one k-point (¼, ¼, ¼) and 0.01 eV of Gaussian smearing. The meta-GGA r²SCAN and the screened hybrid HSE06 each relaxed all the atoms, at a fixed lattice. Each cell is a periodic stack of 200 to 350 atoms or so, and a charge's images are corrected for in a model of layered dielectrics. Each charge has the lowest form that a search found near that site with the charge kept at the defect. Where a level lies outside the stack's gap, one of its charges is only metastable, and may lie several eV over a form that gives its carrier to the bands. A layer's band edges are calculated apart, in the same functional on a k-mesh, and lined up by the potential at its inner atoms. They are the bulk material's, and lack a thin layer's confinement, though a monolayer's are those of the lone sheet. A crystal's have r²SCAN's shift from spin–orbit coupling, which nothing else has, and a glass's lie in the tails of its bands. Against 10 measured levels of dangling bonds at Si and SiC under SiO₂, HSE06 was 0.58 eV off on average (28% of the gap). That failed our check, as it did no better between like cases than predicting no change. On Si its +1/0 levels were on average 0.31 eV too low (28%), and its 0/−1 levels 0.13 eV too high (12%). On SiC those of a C adatom over a second-layer C, which may not be the measured centre, were 2.01 eV too high (62%). On the hollow site, which was tried afterwards, its +1/0 level was 0.43 eV too low (13%), and its 0/−1 level 0.92 eV too high (28%). Against 46 measured levels of main-group defects in bulk crystals, placed in the middle of such stacks' channels, HSE06 gave a value for 43, and was 0.13 eV off on average (7% of the gap). That missed our marks, but beat predicting no change between like cases. Against 24 measured levels of transition metals placed likewise, HSE06 was 0.18 eV off on average (13% of the gap). That passed our check. Against 9 measured levels in insulators, which are less surely assigned, HSE06 gave a value for 7, and was 0.54 eV off on average (8% of the insulator's calculated gap), mostly too low. That missed our marks, but beat predicting no change between like cases. Against 36 measured valence offsets at insulators, HSE06 was 0.73 eV off on average (36% of their size), mostly too low. That missed our marks, but beat predicting no change between like cases. HSE06's isotropic hyperfine couplings were a median of 22% from 9 measured ones. That missed our marks, but beat predicting no change between like cases."], "members": [{"member": "a dangling bond on O, backed by one Si, 3.6 Å into the amorphous SiO₂ from interface 1, 3C-SiC(001) under SiO₂ (at H174)", "HSE06": 3.27, "HISS": 3.3, "r²SCAN": 3.2}, {"member": "a dangling bond on Si, backed by two C and one O, 0.7 Å into the 3C-SiC from interface 1, 3C-SiC(001) under SiO₂ (at H170)", "HSE06": 1.51, "HISS": 1.61, "r²SCAN": 1.45}, {"member": "a dangling bond on Si, backed by two C and one O, 0.8 Å into the 3C-SiC from interface 1, 3C-SiC(001) under SiO₂ (at H171)", "HSE06": 1.17, "HISS": 1.29, "r²SCAN": 1.12}, {"member": "a dangling bond on Si, backed by two C and one O, 0.8 Å into the 3C-SiC from interface 2, 3C-SiC(001) under SiO₂ (at H172)", "HSE06": 1.12, "HISS": 1.23, "r²SCAN": 1.06}], "agreement": {"margin": 0.05, "all methods": {"on_each_member's_sign": {"agree": 4, "disagree": 0}, "on_each_pair's_order": {"agree": 5, "disagree": 0, "too_close_to_tell": 1}}, "HISS against HSE06": {"on_each_member's_sign": {"agree": 4, "disagree": 0}, "on_each_pair's_order": {"agree": 5, "disagree": 0, "too_close_to_tell": 1}, "mean_difference": 0.09, "mean_absolute_difference_as_percent_of_the_mean_size": 5.1, "mean_absolute_difference_in_changes_between_members_as_percent_of_their_mean_size": 4.1}, "r²SCAN against HSE06": {"on_each_member's_sign": {"agree": 4, "disagree": 0}, "on_each_pair's_order": {"agree": 5, "disagree": 0, "too_close_to_tell": 1}, "mean_difference": -0.06, "mean_absolute_difference_as_percent_of_the_mean_size": 3.4, "mean_absolute_difference_in_changes_between_members_as_percent_of_their_mean_size": 0.9}}}, {"quantity": "the formation energy of charge −1, in eV, from the site with its H, with atoms exchanged with their elements and the Fermi level at the valence edge of 3C-SiC", "methods_and_checks": ["Plane-wave PAW DFT, with waves that fade out about a cutoff of 510 eV and end at 561, the one k-point (¼, ¼, ¼) and 0.01 eV of Gaussian smearing. The meta-GGA r²SCAN and the screened hybrid HSE06 each relaxed all the atoms, at a fixed lattice. Each cell is a periodic stack of 200 to 350 atoms or so, and a charge's images are corrected for in a model of layered dielectrics. Each charge has the lowest form that a search found near that site with the charge kept at the defect. Where a level lies outside the stack's gap, one of its charges is only metastable, and may lie several eV over a form that gives its carrier to the bands. A layer's band edges are calculated apart, in the same functional on a k-mesh, and lined up by the potential at its inner atoms. They are the bulk material's, and lack a thin layer's confinement, though a monolayer's are those of the lone sheet. A crystal's have r²SCAN's shift from spin–orbit coupling, which nothing else has, and a glass's lie in the tails of its bands. Against 10 measured levels of dangling bonds at Si and SiC under SiO₂, HSE06 was 0.58 eV off on average (28% of the gap). That failed our check, as it did no better between like cases than predicting no change. On Si its +1/0 levels were on average 0.31 eV too low (28%), and its 0/−1 levels 0.13 eV too high (12%). On SiC those of a C adatom over a second-layer C, which may not be the measured centre, were 2.01 eV too high (62%). On the hollow site, which was tried afterwards, its +1/0 level was 0.43 eV too low (13%), and its 0/−1 level 0.92 eV too high (28%). Against 46 measured levels of main-group defects in bulk crystals, placed in the middle of such stacks' channels, HSE06 gave a value for 43, and was 0.13 eV off on average (7% of the gap). That missed our marks, but beat predicting no change between like cases. Against 24 measured levels of transition metals placed likewise, HSE06 was 0.18 eV off on average (13% of the gap). That passed our check. Against 9 measured levels in insulators, which are less surely assigned, HSE06 gave a value for 7, and was 0.54 eV off on average (8% of the insulator's calculated gap), mostly too low. That missed our marks, but beat predicting no change between like cases. Against 36 measured valence offsets at insulators, HSE06 was 0.73 eV off on average (36% of their size), mostly too low. That missed our marks, but beat predicting no change between like cases. HSE06's isotropic hyperfine couplings were a median of 22% from 9 measured ones. That missed our marks, but beat predicting no change between like cases."], "members": [{"member": "a dangling bond on O, backed by one Si, 3.6 Å into the amorphous SiO₂ from interface 1, 3C-SiC(001) under SiO₂ (at H174)", "HSE06": 4.56, "HISS": 5.08, "r²SCAN": 3.99}, {"member": "a dangling bond on Si, backed by two C and one O, 0.7 Å into the 3C-SiC from interface 1, 3C-SiC(001) under SiO₂ (at H170)", "HSE06": 4.4, "HISS": 4.98, "r²SCAN": 3.95}, {"member": "a dangling bond on Si, backed by two C and one O, 0.8 Å into the 3C-SiC from interface 1, 3C-SiC(001) under SiO₂ (at H171)", "HSE06": 3.84, "HISS": 4.43, "r²SCAN": 3.42}, {"member": "a dangling bond on Si, backed by two C and one O, 0.8 Å into the 3C-SiC from interface 2, 3C-SiC(001) under SiO₂ (at H172)", "HSE06": 4.06, "HISS": 4.66, "r²SCAN": 3.63}], "agreement": {"margin": 0.05, "all methods": {"on_each_member's_sign": {"agree": 4, "disagree": 0}, "on_each_pair's_order": {"agree": 5, "disagree": 0, "too_close_to_tell": 1}}, "HISS against HSE06": {"on_each_member's_sign": {"agree": 4, "disagree": 0}, "on_each_pair's_order": {"agree": 6, "disagree": 0}, "mean_difference": 0.573, "mean_absolute_difference_as_percent_of_the_mean_size": 13.6, "mean_absolute_difference_in_changes_between_members_as_percent_of_their_mean_size": 10.0}, "r²SCAN against HSE06": {"on_each_member's_sign": {"agree": 4, "disagree": 0}, "on_each_pair's_order": {"agree": 5, "disagree": 0, "too_close_to_tell": 1}, "mean_difference": -0.467, "mean_absolute_difference_as_percent_of_the_mean_size": 11.1, "mean_absolute_difference_in_changes_between_members_as_percent_of_their_mean_size": 18.8}}}, {"quantity": "the level +1/0, in eV over the valence edge of 3C-SiC", "methods_and_checks": ["Plane-wave PAW DFT, with waves that fade out about a cutoff of 510 eV and end at 561, the one k-point (¼, ¼, ¼) and 0.01 eV of Gaussian smearing. The meta-GGA r²SCAN and the screened hybrid HSE06 each relaxed all the atoms, at a fixed lattice. Each cell is a periodic stack of 200 to 350 atoms or so, and a charge's images are corrected for in a model of layered dielectrics. Each charge has the lowest form that a search found near that site with the charge kept at the defect. Where a level lies outside the stack's gap, one of its charges is only metastable, and may lie several eV over a form that gives its carrier to the bands. A layer's band edges are calculated apart, in the same functional on a k-mesh, and lined up by the potential at its inner atoms. They are the bulk material's, and lack a thin layer's confinement, though a monolayer's are those of the lone sheet. A crystal's have r²SCAN's shift from spin–orbit coupling, which nothing else has, and a glass's lie in the tails of its bands. Against 10 measured levels of dangling bonds at Si and SiC under SiO₂, HSE06 was 0.58 eV off on average (28% of the gap). That failed our check, as it did no better between like cases than predicting no change. On Si its +1/0 levels were on average 0.31 eV too low (28%), and its 0/−1 levels 0.13 eV too high (12%). On SiC those of a C adatom over a second-layer C, which may not be the measured centre, were 2.01 eV too high (62%). On the hollow site, which was tried afterwards, its +1/0 level was 0.43 eV too low (13%), and its 0/−1 level 0.92 eV too high (28%). Against 46 measured levels of main-group defects in bulk crystals, placed in the middle of such stacks' channels, HSE06 gave a value for 43, and was 0.13 eV off on average (7% of the gap). That missed our marks, but beat predicting no change between like cases. Against 24 measured levels of transition metals placed likewise, HSE06 was 0.18 eV off on average (13% of the gap). That passed our check. Against 9 measured levels in insulators, which are less surely assigned, HSE06 gave a value for 7, and was 0.54 eV off on average (8% of the insulator's calculated gap), mostly too low. That missed our marks, but beat predicting no change between like cases. Against 36 measured valence offsets at insulators, HSE06 was 0.73 eV off on average (36% of their size), mostly too low. That missed our marks, but beat predicting no change between like cases. HSE06's isotropic hyperfine couplings were a median of 22% from 9 measured ones. That missed our marks, but beat predicting no change between like cases."], "members": [{"member": "a dangling bond on Si, backed by two C and one O, 0.7 Å into the 3C-SiC from interface 1, 3C-SiC(001) under SiO₂ (at H170)", "HSE06": 1.45, "HISS": 1.7, "TASK": 1.19, "r²SCAN": 0.99}, {"member": "a dangling bond on Si, backed by two C and one O, 0.8 Å into the 3C-SiC from interface 1, 3C-SiC(001) under SiO₂ (at H171)", "HSE06": 1.74, "HISS": 2.0, "TASK": 1.53, "r²SCAN": 1.3}, {"member": "a dangling bond on Si, backed by two C and one O, 0.8 Å into the 3C-SiC from interface 2, 3C-SiC(001) under SiO₂ (at H172)", "HSE06": 1.85, "HISS": 2.1, "TASK": 1.69, "r²SCAN": 1.43}], "agreement": {"margin": 0.05, "HISS against HSE06": {"on_each_member's_sign": {"agree": 3, "disagree": 0}, "on_each_pair's_order": {"agree": 3, "disagree": 0}, "mean_difference": 0.253, "mean_absolute_difference_as_percent_of_the_mean_size": 15.1, "mean_absolute_difference_in_changes_between_members_as_percent_of_their_mean_size": 2.5}, "TASK against HSE06": {"on_each_member's_sign": {"agree": 3, "disagree": 0}, "on_each_pair's_order": {"agree": 3, "disagree": 0}, "mean_difference": -0.21, "mean_absolute_difference_as_percent_of_the_mean_size": 12.5, "mean_absolute_difference_in_changes_between_members_as_percent_of_their_mean_size": 25.0}, "r²SCAN against HSE06": {"on_each_member's_sign": {"agree": 3, "disagree": 0}, "on_each_pair's_order": {"agree": 3, "disagree": 0}, "mean_difference": -0.44, "mean_absolute_difference_as_percent_of_the_mean_size": 26.2, "mean_absolute_difference_in_changes_between_members_as_percent_of_their_mean_size": 10.0}}}, {"quantity": "the formation energy of charge +1, in eV, from the site with its H, with atoms exchanged with their elements and the Fermi level at the valence edge of 3C-SiC", "methods_and_checks": ["Plane-wave PAW DFT, with waves that fade out about a cutoff of 510 eV and end at 561, the one k-point (¼, ¼, ¼) and 0.01 eV of Gaussian smearing. The meta-GGA r²SCAN and the screened hybrid HSE06 each relaxed all the atoms, at a fixed lattice. Each cell is a periodic stack of 200 to 350 atoms or so, and a charge's images are corrected for in a model of layered dielectrics. Each charge has the lowest form that a search found near that site with the charge kept at the defect. Where a level lies outside the stack's gap, one of its charges is only metastable, and may lie several eV over a form that gives its carrier to the bands. A layer's band edges are calculated apart, in the same functional on a k-mesh, and lined up by the potential at its inner atoms. They are the bulk material's, and lack a thin layer's confinement, though a monolayer's are those of the lone sheet. A crystal's have r²SCAN's shift from spin–orbit coupling, which nothing else has, and a glass's lie in the tails of its bands. Against 10 measured levels of dangling bonds at Si and SiC under SiO₂, HSE06 was 0.58 eV off on average (28% of the gap). That failed our check, as it did no better between like cases than predicting no change. On Si its +1/0 levels were on average 0.31 eV too low (28%), and its 0/−1 levels 0.13 eV too high (12%). On SiC those of a C adatom over a second-layer C, which may not be the measured centre, were 2.01 eV too high (62%). On the hollow site, which was tried afterwards, its +1/0 level was 0.43 eV too low (13%), and its 0/−1 level 0.92 eV too high (28%). Against 46 measured levels of main-group defects in bulk crystals, placed in the middle of such stacks' channels, HSE06 gave a value for 43, and was 0.13 eV off on average (7% of the gap). That missed our marks, but beat predicting no change between like cases. Against 24 measured levels of transition metals placed likewise, HSE06 was 0.18 eV off on average (13% of the gap). That passed our check. Against 9 measured levels in insulators, which are less surely assigned, HSE06 gave a value for 7, and was 0.54 eV off on average (8% of the insulator's calculated gap), mostly too low. That missed our marks, but beat predicting no change between like cases. Against 36 measured valence offsets at insulators, HSE06 was 0.73 eV off on average (36% of their size), mostly too low. That missed our marks, but beat predicting no change between like cases. HSE06's isotropic hyperfine couplings were a median of 22% from 9 measured ones. That missed our marks, but beat predicting no change between like cases."], "members": [{"member": "a dangling bond on Si, backed by two C and one O, 0.7 Å into the 3C-SiC from interface 1, 3C-SiC(001) under SiO₂ (at H170)", "HSE06": 0.06, "HISS": -0.09, "r²SCAN": 0.46}, {"member": "a dangling bond on Si, backed by two C and one O, 0.8 Å into the 3C-SiC from interface 1, 3C-SiC(001) under SiO₂ (at H171)", "HSE06": -0.57, "HISS": -0.71, "r²SCAN": -0.18}, {"member": "a dangling bond on Si, backed by two C and one O, 0.8 Å into the 3C-SiC from interface 2, 3C-SiC(001) under SiO₂ (at H172)", "HSE06": -0.73, "HISS": -0.87, "r²SCAN": -0.37}], "agreement": {"margin": 0.05, "all methods": {"on_each_member's_sign": {"agree": 2, "disagree": 1}, "on_each_pair's_order": {"agree": 3, "disagree": 0}}, "HISS against HSE06": {"on_each_member's_sign": {"agree": 2, "disagree": 1}, "on_each_pair's_order": {"agree": 3, "disagree": 0}, "mean_difference": -0.143, "mean_absolute_difference_as_percent_of_the_mean_size": 31.6, "mean_absolute_difference_in_changes_between_members_as_percent_of_their_mean_size": 1.3}, "r²SCAN against HSE06": {"on_each_member's_sign": {"agree": 3, "disagree": 0}, "on_each_pair's_order": {"agree": 3, "disagree": 0}, "mean_difference": 0.383, "mean_absolute_difference_as_percent_of_the_mean_size": 84.6, "mean_absolute_difference_in_changes_between_members_as_percent_of_their_mean_size": 5.1}}}]}